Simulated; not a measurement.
{"formula": "CaAgHgBr5", "space_group": "C2/c", "property": "relaxed structure and formation energy", "method": {"name": "r²SCAN+rVV10", "program": "dft"}, "notes": ["A learned potential took the relaxation's first steps, and DFT finished it. No distortion of lower symmetry was looked for, except any that an order of spins or orbitals brings, so the crystal may be unstable against one.", "The values with spin–orbit coupling rest on a further run, with no atom moved. All the others leave it out.", "The hull is built from a list of measured and predicted phases of these elements, in the same method. Most of those were relaxed by a learned potential and then loosely by DFT, which in a few left the potential's cell as it was.", "In our tests the cohesive energies of 22 transition metals missed by 0.4 eV per atom on average, and a compound carries its elements' errors in proportion.", "A label such as Br1 counts that element's sites, in the structure's order.", "The formation energy is relative to fcc Ag, fcc Ca, solid Hg and solid Br₂.", "Our list of phases has no other structure of this formula, so none was compared.", "r²SCAN+rVV10 puts Cu's and Ag's filled d levels too high, so such a compound's gap is typically 1 to 2 eV too narrow, and can close."], "values": {"formation_energy_eV_per_atom": -1.085, "energy_above_hull_meV_per_atom": 89, "cohesive_energy_eV_per_atom": 2.78, "band_gap_eV": 2.14, "gap_is_direct": true, "least_direct_gap_eV": 2.14, "density_g_per_cm3": 4.56, "volume_Å3_per_atom": 34.02, "magnetic_order": "none", "formation_energy_with_spin_orbit_eV_per_atom": -1.08, "band_gap_with_spin_orbit_eV": 2.13, "least_direct_gap_with_spin_orbit_eV": 2.13, "dimensions_of_bonding": 3, "is_polar": false, "nearest_neighbours_Å": {"Hg–Br": 2.55, "Ag–Br": 2.57, "Ca–Br": 2.84}, "neighbours": {"Ag": "5 Br (1 at 2.57, 2 at 2.65 and 2 at 3.19 Å)", "Ca": "6 Br (4 at 2.84 and 2 at 2.91 Å) [CaBr₆ octahedron]", "Hg": "4 Br (2 at 2.55 and 2 at 2.84 Å) [HgBr₄, with angles of 84, 96, 102 and 156°]", "Br1": "1 Ag at 2.57 Å and 2 Ca at 2.84 Å", "Br2": "1 Ag at 2.65 Å, 1 Ca at 2.84 Å and 1 Hg at 2.84 Å", "Br3": "1 Hg at 2.55 Å, 1 Ca at 2.91 Å and 1 Ag at 3.19 Å"}, "shortest_distances_of_other_pairs_Å": {"Ag–Hg": 3.96}, "lowest_mixture_of_other_formulas": [{"formula": "HgBr2", "space_group": "Cmc2_1", "share_of_atoms": 0.375, "formation_energy_eV_per_atom": -0.542, "structure_is_from": "the Materials Project"}, {"formula": "CaBr2", "space_group": "R-3m", "share_of_atoms": 0.375, "formation_energy_eV_per_atom": -2.298, "structure_is_from": "Alexandria"}, {"formula": "AgBr", "space_group": "Fm-3m", "share_of_atoms": 0.25, "formation_energy_eV_per_atom": -0.436, "structure_is_from": "the Materials Project"}], "energy_above_that_mixture_meV_per_atom": 89}, "structure": {"cell": {"a": 11.025, "b": 10.269, "c": 10.911, "beta": 118.2}, "sites": [["Ag", "4e", 0, 0.0343, 0.25], ["Ca", "4c", 0.25, 0.25, 0], ["Hg", "4e", 0, 0.4203, 0.25], ["Br", "4e", 0, 0.784, 0.25], ["Br", "8f", 0.1117, 0.2147, 0.1605], ["Br", "8f", 0.1987, 0.4713, 0.4893]], "relaxed_in": "r²SCAN+rVV10", "before_relaxation": {"source": "a calculated one from the Alexandria database", "space_group": "C2/c", "cell": {"a": 11.146, "b": 11.132, "c": 11.068, "beta": 119.15}, "sites": [["Ag", "4e", 0, 0.0489, 0.25], ["Ca", "4c", 0.25, 0.25, 0], ["Hg", "4e", 0, 0.4065, 0.25], ["Br", "4e", 0, 0.8147, 0.25], ["Br", "8f", 0.1146, 0.2211, 0.1666], ["Br", "8f", 0.1979, 0.4913, 0.4809]]}}, "notes_on_the_results": {"notes": ["Through its 5 Br, Ag shares edges with 2 Ca and 1 Hg, and corners with 2 Ca and 2 Hg. Through its 6 Br, Ca shares edges with 2 Ag, and corners with 2 Ag, 2 Ca (Ca–Br–Ca 166°) and 4 Hg. Through its 4 Br, Hg shares an edge with 1 Ag, and corners with 2 Ag and 4 Ca.", "The CaBr₂ in the mixture lies 7 meV per atom below a measured form, which is in space group Pnnm (COD 4031227).", "No moments survive from a start with parallel spins.", "The band gap is direct, at Γ."], "on_the_method": {"known_error": "On compounds with a large volume per atom in our tests, it missed measured formation enthalpies by 0.06 eV per atom and volumes by 1.7% on average. Its competing phases and elements may have used any of our builds. Put on one zero, their energies agreed within 0.13 meV per atom in nine of ten, but about one magnetic run in fifty ended in another state."}}, "run_times": {"relaxation_and_ground_state": ["The learned potential PET-MAD, first guess at the structure, which DFT may not use (16 atoms): 9 s on 4 vCPUs (Intel Xeon).", "r²SCAN+rVV10 single point, 2 runs (16 atoms): 8 s (18 k-points, spin-polarised) and 11 s (72 k-points) on 16 vCPUs (Intel Xeon).", "r²SCAN+rVV10 single point (16 atoms, 12 k-points): 19 s on 4 vCPUs (Intel Xeon).", "r²SCAN+rVV10 relaxation, 2 runs (16 atoms, 18 k-points): 8 s (2 steps) and 14 s (10 steps) on 16 vCPUs.", "r²SCAN+rVV10 single point with band energies (16 atoms, 18 k-points, bands at 42 k-points): 14 s on 16 vCPUs (Intel Xeon).", "r²SCAN+rVV10 single point with band energies (16 atoms, 18 k-points, bands at 5 k-points): 18 s on 4 vCPUs (Intel Xeon).", "r²SCAN+rVV10+SOC single point with band energies (16 atoms, 12 k-points, bands at 11 k-points): 32 s on 16 vCPUs (Intel Xeon).", "Together these used 26 vCPU-minutes."]}}